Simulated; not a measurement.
{"formula": "Li3NiCoMnO6", "space_group": "C2", "property": "the electronic and static permittivities, Born charges and optical vibrations at Γ", "method": {"name": "the dielectric response, starting from the crystal as relaxed in r²SCAN0", "program": "our DFT code", "run_in": "r²SCAN, with HSE06's ε∞", "as_run": ["A magnet's response isn't set up here in r²SCAN0, so the crystal was relaxed again in r²SCAN. Its cell is then 1.4% larger, and its gap on the k-mesh is 1.70 eV."], "in_general": "Perturbation theory gives the electronic permittivity and, except in most magnets, the Born charges. Where it can't take the ground state's functional, another stands in. Harmonic vibrations give the ions' part. Against measurements, r²SCAN's electronic permittivity was typically 5% off (HSE06's 2%), at worst 31% high or 66% low, and the top frequency 3%. Across 120 crystals, r²SCAN's static permittivity was typically 4% off below 20, and 21% above. Our DFT code gives the electrons' response and force constants. A repeat uses VASP. Our own scripts take slopes where runs give only forces or Berry phases, impose symmetry and sum rules, find the modes, and apply Gonze and Lee's formulas.", "caveats": ["Our DFT code calculated the vibrations at Γ and the Born charges in r²SCAN, from the forces and the Berry phases with atoms moved, for the relaxed crystal, in its magnetic order. Perturbation theory here doesn't take that functional with spin, so the electronic permittivity is HSE06's, on the same structure. In our tests HSE06's electronic permittivity was 5% below the measured one in MnO, and 7 to 25% below PBEsol+U's in four oxides.", "The real crystal has Ni, Co and Mn mixed on one site. This is an ordered model of it."]}, "notes": ["A magnet's response isn't set up here in r²SCAN0, so the crystal was relaxed again in r²SCAN. Its cell is then 1.4% larger, and its gap on the k-mesh is 1.70 eV.", "Our DFT code calculated the vibrations at Γ and the Born charges in r²SCAN, from the forces and the Berry phases with atoms moved, for the relaxed crystal, in its magnetic order. Perturbation theory here doesn't take that functional with spin, so the electronic permittivity is HSE06's, on the same structure. In our tests HSE06's electronic permittivity was 5% below the measured one in MnO, and 7 to 25% below PBEsol+U's in four oxides."], "structure": {"cell": {"a": 4.926, "b": 8.509, "c": 4.983, "beta": 109.44}, "sites": [["Li", "2a", 0, 0, 0], ["Li", "2a", 0, 0.3334, 0], ["Li", "2a", 0, 0.6692, 0], ["Ni", "2b", 0, 0.1669, 0.5], ["Co", "2b", 0, 0.8333, 0.5], ["Mn", "2b", 0, 0.4997, 0.5], ["O", "4c", 0.2208, 0.6648, 0.7246], ["O", "4c", 0.2462, 0.4908, 0.2791], ["O", "4c", 0.2487, 0.3449, 0.7235]], "relaxed_in": "r²SCAN0", "starting_structure": "a calculated one from the Materials Project"}, "values": {"electronic_permittivity": "4.83 (in HSE06, on the structure from r²SCAN)", "static_permittivity": 15.1, "refractive_index": "2.197 (in HSE06, on the structure from r²SCAN)", "birefringence": "0.456 (in HSE06, on the structure from r²SCAN)", "lowest_optical_vibration_at_Γ_in_cm⁻¹": "190 (in r²SCAN)", "highest_vibration_at_Γ_without_the_longitudinal_shift_in_cm⁻¹": "609 (in r²SCAN)", "highest_vibration_at_Γ_with_the_longitudinal_shift_in_cm⁻¹": 704}, "notes_on_the_results": {"notes": ["Electronic permittivity ε∞, with the ions held: 5.43 along b, and from 3.56 to 5.49 in the plane of a and c, with a mean of 4.83. Well below the gap and above the vibrations, the mean gives a refractive index of 2.197, and the birefringence is 0.456.", "Born charges in e, as means over directions, with their range over an element's sites: Li +1.29 to +1.30, Ni +1.79, Co +2.09, Mn +4.03, O −2.00 to −1.95.", "Static permittivity, with the ions free and the cell held: 16.2 along b, and from 11.0 to 18.0 in the plane of a and c, with a mean of 15.1. Of the 10.3 that the ions add to the mean, 1.79 comes from the vibration at 214 cm⁻¹ (kinetic energy 84% Li) and 1.40 from that at 236 cm⁻¹ (91% Li). The lowest vibration that adds 0.1 or more is at 190 cm⁻¹ (60% Ni, 12% O, 11% Li and 10% Mn), and adds 0.64. The polar vibrations' mean frequency, weighted by what each adds and taken over inverse squares, is 291 cm⁻¹.", "Optical vibrations at Γ, without the longitudinal shift, run from 190 to 609 cm⁻¹, and number 33. The lowest one's kinetic energy is 60% Ni, 12% O, 11% Li and 10% Mn, and the highest one's 100% O. With the field that a long polar wave brings, the highest frequency in any direction is 704 cm⁻¹, and that vibration's kinetic energy is 64% O and 18% Mn.", "For comparison, the crystal was relaxed again and calculated wholly in PBEsol, with a U of 3.32 eV on Co, 3.9 eV on Mn and 6.2 eV on Ni. Its volume there is 0.6% larger. That gives a mean electronic permittivity of 5.74 and a static one of 16.0, with the lowest vibration at 187 cm⁻¹."]}, "run_times": {"this_calculation": ["Our DFT code, r²SCAN single point (24 atoms, 48 k-points, spin-polarised): 22 s on 4 vCPUs (AMD EPYC).", "Our DFT code, r²SCAN single point (24 atoms, 224 k-points, spin-polarised): 38 s on 16 vCPUs (AMD EPYC).", "Our DFT code, r²SCAN relaxation (24 atoms, 48 k-points, spin-polarised, 6 steps): 14 s on 16 vCPUs (AMD EPYC).", "Our DFT code, r²SCAN single point with band energies, 3 runs (24 atoms, 224 k-points, spin-polarised): from 21 s (bands at 20 k-points) to 34 s (bands at 55 k-points) on 16 vCPUs (AMD EPYC), summing to 85 s.", "Our DFT code, r²SCAN finite-difference Γ-point phonons with their ground state (24 atoms, 80 k-points, spin-polarised): 78 min on 16 vCPUs (Intel Xeon).", "Our DFT code, r²SCAN single point with Berry-phase polarisation, 37 runs (24 atoms, 144 k-points, spin-polarised): 65 s to 7.0 min each on 16 vCPUs, summing to 78 min.", "Our DFT code, HSE06 single point (24 atoms, 18 k-points, spin-polarised): 1.7 min on 16 vCPUs (Intel Xeon).", "Our DFT code, HSE06 DFPT permittivity and Born charges with their ground state (24 atoms, 18 k-points, spin-polarised): 17 min on 16 vCPUs (AMD EPYC).", "Our DFT code, PBEsol+U single point (24 atoms, 48 k-points, spin-polarised): 16 s on 4 vCPUs (AMD EPYC).", "Our DFT code, PBEsol+U single point (24 atoms, 224 k-points, spin-polarised): 26 s on 16 vCPUs (Intel Xeon).", "Our DFT code, PBEsol+U relaxation (24 atoms, 48 k-points, spin-polarised, 5 steps): 9 s on 16 vCPUs (AMD EPYC).", "Our DFT code, PBEsol+U single point with band energies, 3 runs (24 atoms, 224 k-points, spin-polarised): from 16 s (bands at 10 k-points) to 28 s (bands at 124 k-points) on 16 vCPUs (AMD EPYC), summing to 62 s.", "Our DFT code, PBEsol+U DFPT Γ-point phonons, permittivity and Born charges with their ground state (24 atoms, 80 k-points, 320-point k-mesh for the field's response in a reduced basis, spin-polarised): 36 min on 16 vCPUs (AMD EPYC).", "Together these used 57 vCPU-hours."]}}